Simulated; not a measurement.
{"formula": "Mg5(BO3)3F", "space_group": "Pnma", "property": "lattice thermal conductivity", "of": {"temperature_K": 300}, "method": {"name": "the phonons' Boltzmann equation with three-phonon, four-phonon and isotope scattering, and wave-like tunnelling between branches, on forces from r²SCAN", "program": "The DFT code, phono3py 4.13 and FourPhonon 1.3, with our own scripts for the force constants", "known_error": "Our test against measurement left out runs that failed such a check."}, "notes": ["The crystal is taken as perfectly ordered, and any mixing of its elements on one kind of site, as in a solid solution, would usually lower the conductivity, and greatly if their masses differ widely.", "An element's sites are numbered in the order in which the structure lists them.", "Wavevectors q are in the reciprocal axes of the conventional cell.", "The remaining notes are on the crystal's structure and ground state.", "The gap in r²SCAN is typically 20 to 30% too narrow, by our tests."], "caution": "Some of these results are doubtful; see the notes after them.", "values": {"conductivity_W_per_m_K": null}, "structure": {"cell": {"a": 10.046, "b": 14.822, "c": 4.528}, "sites": [["Mg", "4c", 0.0808, 0.25, 0.0027], ["Mg", "8d", 0.1312, 0.0571, 0.4996], ["Mg", "8d", 0.1515, 0.6487, 0.4891], ["B", "4c", 0.2223, 0.25, 0.4538], ["B", "8d", 0.0743, 0.576, 0.0354], ["O", "4c", 0.2537, 0.25, 0.7486], ["O", "8d", 0.0079, 0.1352, 0.8112], ["O", "8d", 0.0542, 0.5546, 0.7431], ["O", "8d", 0.1845, 0.5455, 0.194], ["O", "8d", 0.2007, 0.171, 0.2975], ["F", "4c", 0.4427, 0.25, 0.1849]], "relaxed_in": "r²SCAN", "starting_structure": "a calculated one from the Materials Project"}, "ground_state": {"method": "r²SCAN", "program": "dft", "energy_above_hull_meV_per_atom": 0, "magnetic_order": "none"}, "notes_on_the_results": {"notes": ["The conductivity isn't settled, since the mesh of phonons is too coarse for it.", "The solution itself came to 7.89 W/(m K), as a mean over directions. That and the figures below may be far off, and count as no values. The force constants were fitted to the forces in 36 randomly displaced supercells, with Born charges found by perturbation theory with r²SCAN.", "By direction, the solution came to 7.11 W/(m K) along a, 7.62 along b and 8.94 along c.", "The heat capacity is 2.82 MJ/(m³ K). In displacements as large as classical thermal motion's, the cubic forces are 13% of the harmonic ones. The strongest bonds set that figure, which says little of a loosely held atom. Over all the modes, most of which carry little heat, the phonons' widths are on average 1.1% of their frequencies. Four-phonon collisions make 4% of the scattering of those that carry the heat.", "Half of the heat is carried by phonons below 111 cm⁻¹, and nine tenths below 208, in a spectrum that reaches 1417 and whose widest gap runs from 944 to 1175. Half is carried by free paths of over 29 nm, in modes that hold 1.1% of the heat capacity. Half is carried by phonons that are faster than 4.6 km/s, and half by those that live longer than 6.0 ps. These medians follow whichever modes still carry the heat, so more scattering can raise them.", "By frequency, 41% of the heat is carried below 100 cm⁻¹, and from there, in steps of 50 cm⁻¹, the shares are 34, 14, 4 and 2%, with 4% above 300. By branch, counted from the lowest at each wavevector, the first 6 carry 16, 19, 13, 7, 9 and 7%, and the other 210 together 28%.", "These are the 8 modes with the largest shares of the heat on this mesh of 45 wavevectors, each with its number of equivalent wavevectors, its frequency, speed and lifetime, and their joint share: branch 3 at q = (0, 1/3, 0), ×2, 65 cm⁻¹, 8.4 km/s, 15 ps, 4.5%; branch 2 at q = (1/3, 1/3, 1/5), ×8, 106 cm⁻¹, 4.6 km/s, 8.1 ps, 4.2%; branch 3 at q = (1/3, 0, 0), ×2, 90 cm⁻¹, 7.8 km/s, 8.6 ps, 3.8%; branch 5 at q = (1/3, 1/3, 0), ×4, 111 cm⁻¹, 6.9 km/s, 6.2 ps, 3.5%; branch 2 at q = (1/3, 0, 1/5), ×4, 96 cm⁻¹, 5.0 km/s, 9.7 ps, 3.4%; branch 6 at q = (0, 0, 1/5), ×2, 138 cm⁻¹, 7.5 km/s, 6.0 ps, 3.4%; branch 1 at q = (1/3, 1/3, 0), ×4, 63 cm⁻¹, 4.7 km/s, 12 ps, 3.1%; branch 5 at q = (0, 1/3, 1/5), ×4, 148 cm⁻¹, 6.8 km/s, 4.3 ps, 3.1%. The modes nearest Γ also stand for the longer waves that the mesh misses, so their shares, and those of the lowest frequencies, depend on the mesh.", "It would be 4% higher without four-phonon scattering, 4% higher with one isotope of each element, and the same by relaxation times. Tunnelling between modes gives 11% of it, or 0.84 W/(m K), which is left out of the shares of the heat above. Our own correction for the longest sound waves, which phono3py's mesh samples poorly, gives 16% of the conductivity. In grains of 100 nm, whose walls scatter every phonon, it is 5.97 W/(m K), or 76% as much. That includes 0.84 W/(m K) of tunnelling, which was calculated again with the walls' scattering added to the modes' widths. Of the heat in those grains, tunnelling aside, half is carried below 125 cm⁻¹ and nine tenths below 234, and the lowest three branches carry 42%. With tunnelling, the conductivity within such a grain is 5.22 W/(m K) along a, 5.61 along b and 7.07 along c. Tunnelling isn't calculated again for the mean values without four-phonon scattering and with one isotope of each element, but is held at 0.84 W/(m K).", "By the fitted force constants, the lowest optical mode at Γ is 109 cm⁻¹, moving the atoms mostly along c, with 44% of its kinetic energy on O (15% on O5 and 10% on O2), 36% on Mg (19% on Mg3 and 13% on Mg1), 10% on F and 10% on B; and the lowest mode of the waves that double the cell, at q = (0, 1/2, 0), is 58 cm⁻¹, moving the atoms mostly along a, with 45% of its kinetic energy on O (10% on O5 and 10% on O4) and 39% on Mg (16% on Mg3 and 16% on Mg2). A mode can be low because its atoms are heavy, so these shares needn't show which atom is held most loosely.", "A separate calculation of its harmonic spectrum, by frozen waves, found no imaginary mode at its own wavevectors."]}, "run_times": {"this_property": ["Drawing of randomly displaced supercells: 8 s on 4 vCPUs (AMD EPYC).", "r²SCAN single point, 40 runs: from 11 s (288 atoms, 1 k-point) to 55 s (360 atoms, 2 k-points) on 16 vCPUs, summing to 20 min.", "r²SCAN DFPT permittivity and Born charges with their ground state (72 atoms, 16 k-points, further k-points of its own for the field's response): 69 s on 16 vCPUs (AMD EPYC).", "phono3py and FourPhonon, phonon Boltzmann transport with three-phonon scattering and randomly sampled four-phonon processes, after a fit of force constants to given forces (72 atoms, 45 three-phonon q-points): 22 min on 16 vCPUs (AMD EPYC).", "Together these used 11 vCPU-hours."]}}